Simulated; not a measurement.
{"formula": "Ra2EuSbO6", "space_group": "Fm-3m", "property": "band gap", "method": {"name": "HSE06, without phonons or spin–orbit coupling", "program": "dft", "known_error": "We have no test on trivalent europium, whose empty 4f level may set the gap, and in our tests on three chalcogenides of divalent europium, whose gaps start from 4f levels, HSE06 was 1 to 1.5 eV narrower than the measured gap."}, "notes": ["The least direct gap is taken within one spin.", "HSE06 with spin–orbit coupling isn't set up here for magnets.", "Spin–orbit coupling, which is left out, splits a partly filled f shell, and may change this gap markedly.", "The remaining notes are on the crystal's structure and ground state.", "Nearly all the compounds of Ra from which the hull is built are copies of like elements' compounds, so a missing competing phase is likelier than usual.", "r²SCAN puts Eu's filled 4f levels too high, which narrows the gap of a compound of divalent Eu or closes it, and its volume can be 5% too small. It also binds trivalent Eu too weakly, by about 0.6 eV for each Eu atom beyond its usual error, in our test against measurement.", "r²SCAN can choose the wrong magnetic order, or give one to a crystal that really has none."], "caution": "The crystal's structure or ground state is in some doubt; see the notes after the results.", "structure": {"cell": {"a": 8.598}, "sites": [["Ra", "8c", 0.25, 0.25, 0.25], ["Eu", "4a", 0, 0, 0], ["Sb", "4b", 0.5, 0.5, 0.5], ["O", "24e", 0.2668, 0, 0]], "relaxed_in": "r²SCAN", "starting_structure": "a guess, made by putting other elements into another crystal's structure, with its cell estimated from like compounds, by learned potentials and a fit to DFT's volumes"}, "values": {"band_gap_eV": 3.34, "gap_type": "indirect", "valence_top_at": "Γ", "conduction_bottom_at": "L", "least_direct_gap_eV": 3.43, "least_direct_gap_at": "L", "band_gap_with_spin_orbit_eV": null}, "ground_state": {"method": "r²SCAN", "program": "dft", "energy_above_hull_meV_per_atom": 0, "band_gap_eV": 0.37, "magnetic_order": "ferromagnetic", "kind_of_order_is_decided_in_this_method": false}, "notes_on_the_results": {"notes": ["Both edges belong to the majority spin.", "The remaining notes are on the crystal's structure and ground state.", "The crystal's relaxation began in space group R-3 with 10 atoms in the primitive cell, and ended within 0.03 Å of the higher symmetry of space group Fm-3m.", "Its Eu has a moment of about 6 μB, which marks it as trivalent, or nearly so. The real trivalent ion has no moment in its ground state, since its orbital moment, which is left out here, cancels its spin. r²SCAN also puts its one empty majority-spin 4f level at or just above the Fermi level, which closes any real gap or makes it far too narrow.", "The magnetic order is undecided, since the states that were compared may fill their orbitals differently."]}, "run_times": {"this_property": ["HSE06 single point with band energies (10 atoms, 50 k-points, bands at 2 k-points, spin-polarised): 4.5 min on 16 vCPUs (Intel Xeon)."]}}